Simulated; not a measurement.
{"material": "amorphous SiO₂/largely crystalline HfO₂ with an oxide layer of 75% Li and 25% Ba", "family": "dipole layers between amorphous silica and largely crystalline hafnia", "design": {"dopant": "Li", "codopant": "Ba", "share": 25}, "added_cations_1e14_per_cm2": {"Ba": 1.81, "Li": 5.44}, "method": "Learned potentials made this structure. NEP89 quenched the two films, and PET-MAD relaxed them, and then, with every mass set to 25 u, melted the middle of the stack at 5000 K, held it at 3200 K for 4.5 ps, cooled it to 1400 K in 9 ps and then to 100 K, and relaxed it. r²SCAN at 500 eV (PAW, Γ point, dipole correction) then relaxed it for up to 12 steps, towards 0.12 eV/Å. Atoms tagged 0 stayed where the potentials put them, and those tagged 2 moved as one body. The undoped stacks' and crystalline oxides' values were calculated beforehand in the DFT code, with the same PAW files. A threshold shift is the vacuum step of a blank, which is the same stack with a layer of HfO₂, less this stack's.", "check_against_measurements": "This method missed its check: for six elements, differences between mean shifts were 0.32 V off, where 0.25 was allowed and predicting no change gives 0.44. That supports a large change's direction, and not its size. The other quantities are unchecked. No measured shift was compared for Ba. No measured shift was compared for Li.", "limits": "There is no silicon channel, gate metal or fixed charge, and the layer was put at the interface by hand. The potentials have no explicit long-range electrostatics. PET-MAD's energies favour large dipoles more than r²SCAN's do, so it probably exaggerates differences between layers. The slab's free faces can set its gap. The melt's height is fixed by an assumed volume for each oxide, which the added thickness mostly repeats.", "note": "This is one small glass. Its step scatters from glass to glass by 0.6 to 1.2 V, depending on the layer, so only the mean of many is a prediction. A state's shares are as the DFT code divides it among the atoms, and another division would give other shares.", "zero_of_the_shifts": "The blank only adds HfO₂ to HfO₂, which should shift nothing, yet its vacuum step lies 0.26 ± 0.05 V from that of the stack with no layer, for an unknown cause. So the zero of these shifts is unsure by about that much, and those from the blank were mostly more negative than the measured ones.", "threshold_shift_of_all_cells_V": {"mean": -1.077, "standard_error": 0.077, "cells": 126, "mean_from_the_stack_with_no_layer": -0.805}, "r2SCAN": {"vacuum_step_hafnia_less_silica_eV": -0.641, "slab_gap_eV": 4.143, "highest_filled_state_shares": {"O": 0.94, "Si": 0.03, "Hf": 0.01, "Li": 0.01, "Ba": 0.01}, "lowest_empty_state_shares": {"O": 0.4, "Si": 0.01, "Hf": 0.59, "Li": 0.0, "Ba": 0.0}, "threshold_shift_V": 0.094, "largest_force_left_eV_per_angstrom": 0.512, "dopants": {"Ba": {"effective_coordination_number": 4.58, "oxygen_bond_angstrom": 2.684, "share_of_its_oxygens_on_Si": 0.6, "share_of_its_oxygens_on_Hf": 0.5}, "Li": {"effective_coordination_number": 3.44, "oxygen_bond_angstrom": 1.948, "share_of_its_oxygens_on_Si": 0.41, "share_of_its_oxygens_on_Hf": 0.65}}, "Si_O_Si_bridges": 43, "oxygens_on_one_Si": 9, "O_O_bonds": 0}, "structure_from_the_learned_potentials": {"cell_angstrom": [10.5, 10.5, 28.0], "elements": "O O Si Si O O O O O Si O O O Si Si Si O O Si O Si O O Si O Si O Si O O O O O O O Si Si O Si O Si Si Si O O O Si Si O Si O O O O Si O O Si O O O O O O Si O O O O O Si O Hf O O O O Hf Hf Hf O O O O O Hf O Hf O Hf O O O O Hf Hf O O Hf O O O Hf Hf Hf O O O O Hf O O Hf O O Hf Hf O O O O O O O O Hf O Hf O O O O Hf O O O Hf Hf O Hf O O Hf O Li Li Li Li Li O O O Li Ba Ba O O", "tags": "0101110001010011111010110011101101100000001000010100000110111011010100112212122211112121211122221212111212221122211211221221111211121221222112121111111111111", "positions_angstrom": [[4.548, 9.423, 6.287], [9.846, 3.466, 9.342], [1.286, 8.733, 8.896], [0.286, 2.207, 9.895], [4.733, 3.089, 13.75], [3.744, 0.129, 9.992], [8.358, 1.677, 8.457], [8.595, 7.397, 7.751], [8.01, 4.345, 7.562], [4.549, 7.655, 9.582], [7.079, 8.586, 5.798], [10.021, 1.243, 10.891], [4.397, 6.359, 8.674], [4.321, 5.8, 7.178], [7.074, 8.323, 10.69], [6.797, 9.58, 13.453], [8.538, 8.438, 10.009], [8.03, 4.808, 12.111], [9.348, 5.645, 11.558], [0.946, 1.65, 8.439], [9.346, 7.263, 9.168], [2.76, 8.645, 8.209], [5.969, 1.373, 9.696], [4.283, 3.581, 12.286], [8.089, 6.135, 5.571], [7.242, 4.876, 6.218], [9.991, 7.054, 14.69], [4.352, 1.61, 9.757], [6.869, 9.459, 11.799], [6.336, 0.711, 5.315], [5.914, 8.441, 9.474], [3.587, 8.091, 10.747], [6.229, 2.314, 7.355], [6.321, 6.064, 13.754], [0.224, 4.922, 11.92], [0.662, 1.818, 6.829], [0.393, 9.435, 6.222], [3.767, 2.085, 8.289], [6.037, 2.273, 5.757], [2.039, 2.406, 6.253], [8.977, 3.139, 8.026], [6.831, 1.205, 8.355], [2.95, 9.673, 11.015], [0.237, 0.528, 5.922], [6.647, 10.227, 7.734], [4.456, 2.57, 5.616], [3.451, 2.866, 6.872], [9.432, 8.055, 13.558], [1.895, 8.942, 5.78], [1.308, 3.701, 12.199], [9.952, 2.892, 6.744], [6.951, 3.549, 5.246], [3.434, 4.455, 7.154], [9.718, 8.455, 5.628], [8.378, 7.651, 6.163], [4.128, 2.522, 11.062], [1.47, 2.943, 10.761], [3.227, 8.516, 6.635], [7.896, 8.471, 14.021], [2.823, 4.353, 12.485], [2.814, 10.083, 12.484], [3.613, 6.975, 6.307], [2.875, 4.021, 15.853], [5.376, 4.657, 11.721], [6.135, 9.835, 6.237], [9.08, 5.9, 9.971], [0.512, 7.299, 9.073], [9.281, 7.116, 12.216], [0.296, 9.447, 7.835], [5.799, 5.492, 6.612], [6.574, 5.585, 12.266], [1.455, 9.456, 10.311], [1.555, 0.044, 21.225], [5.39, 8.798, 20.746], [7.085, 6.744, 16.483], [0.186, 0.048, 22.697], [8.293, 5.26, 18.006], [9.392, 1.794, 22.325], [1.554, 7.044, 21.223], [9.392, 8.792, 22.327], [5.593, 4.479, 16.633], [6.592, 6.859, 11.223], [10.338, 9.319, 13.261], [8.46, 4.117, 15.52], [5.435, 7.047, 22.704], [7.868, 3.131, 17.171], [8.246, 0.044, 22.753], [4.466, 2.892, 15.775], [2.667, 1.794, 20.941], [6.219, 5.561, 18.146], [7.031, 0.522, 14.029], [1.117, 1.85, 17.01], [0.187, 7.047, 22.698], [8.246, 3.545, 22.752], [4.139, 8.793, 22.329], [6.803, 7.044, 21.23], [6.185, 1.878, 16.786], [0.139, 5.3, 20.74], [2.622, 0.579, 17.324], [7.915, 1.794, 20.941], [9.375, 10.077, 18.603], [8.914, 1.522, 16.931], [10.363, 4.972, 18.737], [1.554, 3.544, 21.224], [5.026, 8.662, 18.658], [8.246, 7.043, 22.754], [5.435, 0.046, 22.702], [7.915, 5.295, 20.94], [9.454, 7.827, 17.417], [5.405, 1.633, 18.648], [7.917, 8.794, 20.941], [5.435, 3.546, 22.704], [4.139, 5.294, 22.33], [4.077, 10.413, 18.607], [1.28, 3.64, 19.133], [4.14, 1.793, 22.33], [7.85, 8.921, 17.927], [6.859, 7.501, 19.051], [0.14, 8.799, 20.741], [5.389, 5.299, 20.746], [4.53, 6.818, 18.084], [0.186, 3.546, 22.696], [2.994, 3.545, 22.752], [1.106, 6.936, 19.105], [3.735, 0.908, 15.693], [10.255, 1.506, 18.473], [6.473, 3.472, 18.976], [6.804, 0.043, 21.23], [6.636, 10.381, 19.074], [0.255, 5.253, 16.841], [9.249, 3.211, 18.775], [2.994, 0.044, 22.752], [9.042, 5.97, 16.105], [0.139, 1.799, 20.739], [2.668, 8.795, 20.938], [1.348, 0.123, 19.103], [9.391, 5.294, 22.326], [6.803, 3.545, 21.23], [5.388, 1.8, 20.746], [5.66, 7.307, 15.15], [3.81, 6.772, 15.178], [2.994, 7.044, 22.751], [0.508, 8.727, 18.471], [2.667, 5.295, 20.939], [0.141, 10.207, 11.663], [3.062, 5.183, 14.379], [1.233, 3.05, 15.329], [5.74, 0.213, 15.594], [3.398, 5.837, 16.769], [6.034, 9.058, 16.897], [3.759, 2.391, 17.878], [5.407, 8.964, 14.049], [2.208, 3.438, 17.581], [2.218, 8.801, 14.47], [8.799, 2.206, 13.337], [1.788, 9.234, 16.985], [0.809, 2.919, 13.486]]}, "structure_after_r2SCAN": {"cell_angstrom": [10.5, 10.5, 28.0], "elements": "O O Si Si O O O O O Si O O O Si Si Si O O Si O Si O O Si O Si O Si O O O O O O O Si Si O Si O Si Si Si O O O Si Si O Si O O O O Si O O Si O O O O O O Si O O O O O Si O Hf O O O O Hf Hf Hf O O O O O Hf O Hf O Hf O O O O Hf Hf O O Hf O O O Hf Hf Hf O O O O Hf O O Hf O O Hf Hf O O O O O O O O Hf O Hf O O O O Hf O O O Hf Hf O Hf O O Hf O Li Li Li Li Li O O O Li Ba Ba O O", "tags": "0101110001010011111010110011101101100000001000010100000110111011010100112212122211112121211122221212111212221122211211221221111211121221222112121111111111111", "positions_angstrom": [[4.548, 9.423, 6.287], [9.819, 3.43, 9.362], [1.286, 8.733, 8.896], [0.271, 2.169, 9.894], [4.615, 3.064, 13.633], [3.809, 0.031, 9.962], [8.358, 1.677, 8.457], [8.595, 7.397, 7.751], [8.01, 4.345, 7.562], [4.901, 7.333, 9.852], [7.079, 8.586, 5.798], [10.091, 1.126, 10.873], [4.397, 6.359, 8.674], [4.321, 5.8, 7.178], [7.098, 8.323, 10.546], [6.677, 9.42, 13.406], [8.598, 8.42, 9.994], [7.85, 4.683, 11.808], [9.192, 5.568, 11.457], [0.946, 1.65, 8.439], [9.379, 7.25, 9.133], [2.76, 8.645, 8.209], [5.97, 1.397, 9.697], [4.134, 3.519, 12.174], [8.089, 6.135, 5.571], [7.242, 4.876, 6.218], [9.938, 6.834, 14.476], [4.337, 1.532, 9.727], [6.86, 9.28, 11.777], [6.336, 0.711, 5.315], [5.967, 8.466, 9.37], [3.763, 7.984, 10.776], [6.229, 2.314, 7.355], [6.313, 6.031, 13.518], [0.115, 4.991, 11.898], [0.662, 1.818, 6.829], [0.393, 9.435, 6.222], [3.767, 2.085, 8.289], [6.037, 2.273, 5.757], [2.039, 2.406, 6.253], [8.977, 3.139, 8.026], [6.831, 1.205, 8.355], [3.07, 9.517, 10.975], [0.237, 0.528, 5.922], [6.647, 10.227, 7.734], [4.456, 2.57, 5.616], [3.451, 2.866, 6.872], [9.29, 7.921, 13.468], [1.895, 8.942, 5.78], [1.194, 3.755, 12.179], [9.952, 2.892, 6.744], [6.951, 3.549, 5.246], [3.434, 4.455, 7.154], [9.718, 8.455, 5.628], [8.378, 7.651, 6.163], [3.989, 2.414, 11.022], [1.386, 2.981, 10.767], [3.227, 8.516, 6.635], [7.852, 8.445, 14.081], [2.728, 4.37, 12.416], [2.813, 9.948, 12.439], [3.613, 6.975, 6.307], [2.966, 3.756, 15.838], [5.19, 4.596, 11.543], [6.135, 9.835, 6.237], [9.041, 5.874, 9.872], [0.512, 7.299, 9.073], [8.881, 7.007, 12.147], [0.296, 9.447, 7.835], [5.799, 5.492, 6.612], [6.429, 5.457, 12.062], [1.528, 9.363, 10.331], [1.607, -0.412, 20.951], [5.442, 8.342, 20.472], [7.204, 6.47, 16.254], [0.238, -0.408, 22.424], [8.32, 4.812, 17.714], [9.444, 1.338, 22.052], [1.606, 6.588, 20.95], [9.444, 8.336, 22.054], [5.775, 4.053, 16.422], [6.266, 6.766, 10.901], [10.248, 9.136, 13.113], [8.446, 3.748, 15.225], [5.487, 6.591, 22.43], [7.883, 2.758, 16.892], [8.298, -0.412, 22.48], [4.491, 2.567, 15.623], [2.718, 1.338, 20.668], [6.252, 5.093, 18.004], [6.788, 0.386, 13.936], [1.167, 1.467, 16.78], [0.239, 6.591, 22.425], [8.298, 3.088, 22.478], [4.191, 8.336, 22.055], [6.855, 6.588, 20.956], [6.215, 1.468, 16.564], [0.191, 4.844, 20.467], [2.644, 0.172, 17.059], [7.966, 1.338, 20.668], [9.382, 9.6, 18.154], [8.983, 1.185, 16.524], [10.421, 4.54, 18.453], [1.606, 3.088, 20.951], [5.049, 8.24, 18.443], [8.298, 6.587, 22.481], [5.487, -0.41, 22.429], [7.967, 4.839, 20.667], [9.524, 7.252, 17.251], [5.46, 1.157, 18.398], [7.969, 8.337, 20.668], [5.487, 3.09, 22.43], [4.19, 4.837, 22.056], [4.09, 9.97, 18.352], [1.319, 3.234, 18.875], [4.191, 1.337, 22.057], [7.863, 8.36, 17.553], [6.907, 7.036, 18.796], [0.192, 8.342, 20.468], [5.44, 4.843, 20.473], [4.587, 6.365, 17.894], [0.238, 3.089, 22.423], [3.046, 3.089, 22.478], [1.2, 6.486, 18.813], [3.757, 0.592, 15.468], [10.252, 1.051, 18.144], [6.524, 3.026, 18.749], [6.856, -0.413, 20.957], [6.662, 9.86, 18.774], [0.284, 4.762, 16.515], [9.293, 2.765, 18.483], [3.046, -0.412, 22.479], [9.07, 5.578, 15.841], [0.191, 1.343, 20.466], [2.72, 8.338, 20.664], [1.348, -0.321, 18.822], [9.443, 4.838, 22.053], [6.855, 3.088, 20.956], [5.44, 1.343, 20.472], [5.638, 7.109, 15.081], [3.829, 6.461, 15.09], [3.045, 6.588, 22.478], [0.552, 8.279, 18.2], [2.719, 4.838, 20.666], [0.389, 10.14, 11.671], [3.257, 4.833, 14.333], [1.106, 3.22, 15.363], [5.583, -0.109, 15.425], [3.255, 5.58, 16.695], [5.956, 8.609, 16.614], [3.82, 1.956, 17.691], [5.308, 8.704, 13.911], [2.341, 2.999, 17.45], [2.166, 8.314, 14.174], [8.99, 1.645, 13.489], [1.81, 8.814, 16.693], [0.731, 3.003, 13.49]]}, "run_times": ["melt and quench of 2 cells with the learned potential PET-MAD, 64 runs (157 atoms): 1,957 to 4,808 s each on 4 vCPUs (AMD EPYC, Intel Xeon).", "r²SCAN relaxation, 126 runs (157 atoms): 85 to 944 s each on 16 vCPUs (AMD EPYC, Intel Xeon).", "HSE06 single point, 4 runs (157 atoms): 383 to 562 s each on 16 vCPUs (AMD EPYC)."]}